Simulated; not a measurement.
{"formula": "K5In3F14", "space_group": "P4/mnc", "property": "effective masses", "method": {"name": "r²SCAN without spin–orbit coupling or phonons, as the bare bands' conductivity masses, averaged over each edge's carriers at 300 K", "program": "The DFT code and BoltzTraP2 26.3.1", "known_error": "We have no test on bands as narrow as its holes', whose masses depend strongly on the functional, and whose real carriers often hop as small polarons, while in our tests the electrons' masses of 12 semiconductors were 8% off HSE06's."}, "notes": ["A carrier's mass is the harmonic mean over directions.", "The distance to the next band is the least at one k-point, among the states within 0.1 eV of the edge.", "Values are capped at 50 mₑ. A heavier mass is only rough, and the interpolation's noise can make it far too light.", "The remaining notes are on the crystal's structure and ground state.", "The gap of a halide in r²SCAN is typically 25 to 35% too narrow, by our tests."], "structure": {"cell": {"a": 7.885, "c": 11.924}, "sites": [["K", "2a", 0, 0, 0], ["K", "8g", 0.2133, 0.7133, 0.25], ["In", "2b", 0, 0, 0.5], ["In", "4c", 0, 0.5, 0], ["F", "4e", 0, 0, 0.3273], ["F", "8h", 0.2526, 0.5945, 0], ["F", "16i", 0.0489, 0.3185, 0.1198]], "relaxed_in": "r²SCAN", "starting_structure": "a measured one from the Crystallography Open Database"}, "values": {"electron_mass_mₑ": 0.65, "electron_masses_by_direction_mₑ": {"in the ab plane": 0.64, "along c": 0.7}, "electron_density_of_states_mass_mₑ": 0.65, "effective_density_of_conduction_states_at_300_K_per_cm3": 1.3e+19, "conduction_bottom_at": "Γ", "distance_to_the_next_conduction_band_eV": 0.55, "hole_mass_mₑ": 13, "hole_masses_by_direction_mₑ": {"in the ab plane": "over 50", "along c": 4.6}, "hole_density_of_states_mass_mₑ": 15, "effective_density_of_valence_states_at_300_K_per_cm3": 1.5e+21, "valence_top_at": "Γ", "distance_to_the_next_valence_band_eV": 0.0}, "ground_state": {"method": "r²SCAN", "program": "dft", "energy_above_hull_meV_per_atom": 3, "magnetic_order": "none"}, "notes_on_the_results": {"notes": ["Holes, whose edge lies at Γ: 89 mₑ in the ab plane and 4.64 along c, with a harmonic mean of 12.6. Their density-of-states mass, with all bands and valleys, is 15.0 mₑ. Two bands meet at the edge, to within 5 meV."]}, "run_times": {"this_property": ["r²SCAN single point with band energies, 5 runs (44 atoms, 18 k-points): from 15 s (bands at 16 k-points) to 1.8 min (bands at 320 k-points) on 16 vCPUs (AMD EPYC), summing to 5.1 min.", "r²SCAN single point with band energies, 2 runs (44 atoms, 18 k-points): 21 s (bands at 1 k-point) and 26 s (bands at 3 k-points) on 4 vCPUs (AMD EPYC).", "BoltzTraP2, band interpolation and Boltzmann transport (44 atoms, 28 bands, 136 irreducible k-points): 6 s on 4 vCPUs (Intel Xeon).", "Together these used 85 vCPU-minutes."]}}